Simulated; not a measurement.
{"formula": "AcAlPuO6", "space_group": "P312", "property": "band gap", "method": {"name": "HSE06, without phonons or spin–orbit coupling", "program": "dft", "known_error": "We have no test on such magnets, and in our tests on four magnetic dioxides of actinides HSE06 missed the measured gap by 0.3 eV on average."}, "notes": ["The least direct gap is taken within one spin.", "HSE06's band edges were sought on its k-mesh, at points where the ground state's bands lie at or near their edges, and where its own levels pointed to a narrower gap. So a place that symmetry doesn't fix is usually taken from those bands, and is only rough.", "HSE06 with spin–orbit coupling isn't set up here for magnets.", "Spin–orbit coupling, which is left out, splits a partly filled f shell, and may change this gap markedly.", "Coordinates of k are in the reciprocal axes of the conventional cell.", "The remaining notes are on the crystal's structure and ground state.", "A partly filled 5f shell has several states in r²SCAN, and a calculation can end in one that is up to 0.1 eV per atom above the lowest, with another gap and another ranking of the magnetic orders.", "r²SCAN puts the filled 5f levels of plutonium too high and the empty ones too low, so the real gap may be much wider than r²SCAN's, as it was by 1.5 to 2 eV in our tests of three dioxides.", "The ground state's two gaps alone don't show whether spin–orbit coupling has inverted the bands.", "r²SCAN can choose the wrong magnetic order, or give one to a crystal that really has none."], "caution": "Some of these results are doubtful; see the notes after them.", "values": {"band_gap_eV": 2.66, "gap_type": "indirect", "valence_top_at": "A", "conduction_bottom_at": "near k = (0.25, 0, 0)", "least_direct_gap_eV": 2.79, "least_direct_gap_at": "M", "band_gap_with_spin_orbit_eV": null}, "structure": {"cell": {"a": 5.264, "c": 5.423}, "sites": [["Al", "1a", 0, 0, 0], ["Ac", "1d", "1/3", "2/3", 0.5], ["Pu", "1e", "2/3", "1/3", 0], ["O", "6l", 0.3146, 0.0292, 0.203]], "relaxed_in": "r²SCAN", "starting_structure": "a calculated one from the Alexandria database"}, "ground_state": {"method": "r²SCAN", "program": "dft", "energy_above_hull_meV_per_atom": 86, "band_gap_eV": 0.79, "band_gap_with_spin_orbit_eV": 0.1, "magnetic_order": "ferromagnetic", "kind_of_order_is_decided_in_this_method": false}, "notes_on_the_results": {"notes": ["Both edges belong to the majority spin.", "HSE06's state is the lower of two that were found with the d or f orbitals filled differently, by 3 meV per atom.", "The remaining notes are on the crystal's structure and ground state.", "The ground state's moments on plutonium are the spins alone, without the orbital moments that spin–orbit coupling brings. The real moments on plutonium, and their order, may be quite different, or they may vanish.", "The magnetic order is undecided, since the lowest states are too close to rank with confidence.", "The gap depends on the order: in r²SCAN and on the same k-points, another state, with opposed spins and no net moment, has a gap that is 0.09 eV wider."]}, "run_times": {"this_property": ["HSE06 single point with band energies, 2 runs (9 atoms, 4×4×4 k-mesh, bands at 4 k-points, spin-polarised): 3.6 to 5.6 min each on 16 vCPUs (Intel Xeon).", "PBEsol+U single point, 2 runs (9 atoms, 3×3×3 k-mesh, spin-polarised): 8 to 10 s each on 4 vCPUs (Intel Xeon).", "PBEsol+U search for the lowest filling of the orbitals (9 atoms, 3×3×3 k-mesh, spin-polarised, light settings): 90 s on 4 vCPUs (Intel Xeon).", "Together these used 2.6 vCPU-hours."]}}